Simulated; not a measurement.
{"formula": "W2Fe5AlB2", "space_group": "P4/mbm", "property": "electric field gradients and quadrupole couplings", "method": {"name": "r²SCAN", "program": "dft", "known_error": "In our tests on 74 crystals, none a known magnet or with a U, 83 quadrupole couplings lay typically 10% from the measured ones, but small ones can be far off, and in four salts with nearly degenerate d orbitals Fe's Mössbauer splittings were mostly 1.6 to 3 times too large."}, "notes": ["The gradients are for atoms at rest. Vzz is the tensor's principal value of largest size. A coupling is the size of eQVzz/h, for the isotope's tabulated quadrupole moment Q (Stone, IAEA, INDC(NDS)-0833, 2021). A site's number counts its element's sites in the structure's order.", "Spin–orbit coupling is left out, which can move the gradients at and beside W. In our tests it moved some heavy elements' by next to nothing, and Bi's in Bi₂Se₃ by over half.", "We haven't compared a gradient at W with measurement, so the known error doesn't cover it.", "The gradients are those of the magnetic state, whose order, uneven filling of the orbitals or slight distortion can give a site a gradient or an asymmetry that the structure's symmetry forbids. Where it makes a site's atoms differ, the largest is given. An NQR line leaves out the hyperfine field of that order, which would split it.", "The remaining notes are on the crystal's structure and ground state.", "r²SCAN puts the magnetic metals Cr, Fe and Co too low in energy beside many of their compounds, so one that has been made can seem unstable, most of all where that element is among its competing phases."], "caution": "Some of these results are doubtful; see the notes after them.", "structure": {"cell": {"a": 8.634, "c": 2.799}, "sites": [["W", "4g", 0.1781, 0.6781, 0], ["Fe", "2c", 0, 0.5, 0.5], ["Fe", "8j", 0.0667, 0.2192, 0.5], ["Al", "2a", 0, 0, 0], ["B", "4g", 0.3781, 0.8781, 0]], "relaxed_in": "r²SCAN", "starting_structure": "a calculated one from the Alexandria database"}, "values": {"sites": {"W": {"Vzz_1e21_V_per_m2": -18.1, "asymmetry": 0.98}, "Fe1": {"Vzz_1e21_V_per_m2": 5.24, "asymmetry": 0.3}, "Fe2": {"Vzz_1e21_V_per_m2": -1.48, "asymmetry": 0.08}, "Al": {"Vzz_1e21_V_per_m2": -0.1, "asymmetry": 0.0, "Vzz_axis": "along c", "isotope": "27Al", "quadrupole_coupling_size_MHz": 0.337, "highest_NQR_line_MHz": 0.101}, "B": {"Vzz_1e21_V_per_m2": -0.25, "asymmetry": 0.3, "isotope": "11B", "quadrupole_coupling_size_MHz": 0.242, "highest_NQR_line_MHz": 0.123}}}, "ground_state": {"method": "r²SCAN", "program": "dft", "energy_above_hull_meV_per_atom": 136, "magnetic_order": "antiferromagnetic"}, "notes_on_the_results": {"notes": ["By Löwdin's projections, Al's p orbital along the axis of Vzz holds 0.80 electrons, and the two across it 0.89 each on average. These counts move charge from anions to cations, so they compare only between sites with like neighbours, and to about 0.03 electron. In our tests an imbalance of under 0.2 electron followed the gradient poorly.", "At W, Fe1, Fe2 and B, a coarser mesh of k-points may change the gradient by up to a quarter, or by 0.04 × 10²¹ V/m² where it is small.", "Where the asymmetry is near 1, Vzz's sign and axis say little.", "The remaining notes are on the crystal's structure and ground state.", "DFT often gives a metal weak moments that the real one lacks, so this one's may not be real."]}, "run_times": {"this_property": ["r²SCAN single point with electric field gradients, 2 runs (40 atoms, spin-polarised): 2.3 min (128 k-points) and 4.5 min (250 k-points) on 16 vCPUs (AMD EPYC).", "r²SCAN single point (40 atoms, 250 k-points, spin-polarised): 4.5 min on 16 vCPUs (AMD EPYC).", "Together these used 3.0 vCPU-hours."]}}